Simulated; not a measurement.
{"formula": "Na3NpSn2Te6", "space_group": "C2/m", "property": "electric field gradients and quadrupole couplings", "method": {"name": "r²SCAN+rVV10", "program": "dft", "known_error": "In our tests on 74 crystals, none a known magnet or with a U, 83 quadrupole couplings lay typically 10% from the measured ones, but small ones can be far off, and in four salts with nearly degenerate d orbitals Fe's Mössbauer splittings were mostly 1.6 to 3 times too large."}, "notes": ["The gradients are for atoms at rest. Vzz is the tensor's principal value of largest size. A coupling is the size of eQVzz/h, for the isotope's tabulated quadrupole moment Q (Stone, IAEA, INDC(NDS)-0833, 2021). A site's number counts its element's sites in the structure's order.", "Spin–orbit coupling is left out, which can move the gradients at and beside Np, Sn and Te. In our tests it moved some heavy elements' by next to nothing, and Bi's in Bi₂Se₃ by over half.", "The gradients are those of the magnetic state, whose order, uneven filling of the orbitals or slight distortion can give a site a gradient or an asymmetry that the structure's symmetry forbids. Where it makes a site's atoms differ, the largest is given. An NQR line leaves out the hyperfine field of that order, which would split it.", "The remaining notes are on the crystal's structure and ground state.", "A partly filled 5f shell has several states in r²SCAN, and a calculation can end in one that is up to 0.1 eV per atom above the lowest, with another gap and another ranking of the magnetic orders. In our tests, r²SCAN's volumes for metals with moments on uranium, plutonium or americium ran from 6% too small to 15% too large.", "The ground state's moments on neptunium are the spins alone, without the orbital moments that spin–orbit coupling brings. The real moments on neptunium, and their order, may be quite different, and in many such metals they vanish.", "DFT can miss strong correlation in the 5f bands of neptunium, so the real states at the Fermi level may be quite different.", "r²SCAN+rVV10 can give a metal moments that are too large, or that the real one lacks, and can choose the wrong order."], "caution": "Some of these results are doubtful; see the notes after them.", "values": {"sites": {"Na1": {"Vzz_1e21_V_per_m2": -0.19, "asymmetry": 0.49, "Vzz_axis": "at 43° to its shortest bond (to Te)", "isotope": "23Na", "quadrupole_coupling_size_MHz": 0.469, "highest_NQR_line_MHz": 0.244}, "Na2": {"Vzz_1e21_V_per_m2": -0.12, "asymmetry": 0.07, "Vzz_axis": "along c", "isotope": "23Na", "quadrupole_coupling_size_MHz": 0.298, "highest_NQR_line_MHz": 0.149}, "Np": {"Vzz_1e21_V_per_m2": null}, "Sn": {"Vzz_1e21_V_per_m2": -0.79, "asymmetry": 0.24}, "Te1": {"Vzz_1e21_V_per_m2": -18.9, "asymmetry": 0.03}, "Te2": {"Vzz_1e21_V_per_m2": -18.1, "asymmetry": 0.15}}}, "structure": {"cell": {"a": 7.723, "b": 13.339, "c": 7.767, "beta": 109.27}, "sites": [["Na", "2a", 0, 0, 0], ["Na", "4g", 0, 0.3281, 0], ["Np", "2d", 0, 0.5, 0.5], ["Sn", "4h", 0, 0.1654, 0.5], ["Te", "4i", 0.2521, 0, 0.7357], ["Te", "8j", 0.2411, 0.3363, 0.734]], "relaxed_in": "r²SCAN+rVV10", "starting_structure": "a calculated one from the Alexandria database"}, "ground_state": {"method": "r²SCAN+rVV10", "program": "dft", "energy_above_hull_meV_per_atom": 22, "magnetic_order": "antiferromagnetic"}, "notes_on_the_results": {"notes": ["In 10²¹ V/m², Vzz comes out as +3.62 (asymmetry 0.10) at Np. That isn't given as a value, since the f shell may be partly filled, and this calculation can't be relied on for which of its orbitals are filled.", "At Sn, Te1 and Te2, a coarser mesh of k-points may change the gradient by up to a quarter, or by 0.04 × 10²¹ V/m² where it is small."]}, "run_times": {"this_property": ["r²SCAN+rVV10 single point with electric field gradients, 2 runs (24 atoms, spin-polarised): 3.5 min (147 k-points) and 8.7 min (320 k-points) on 16 vCPUs (Intel Xeon)."]}}